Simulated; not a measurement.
{"formula": "RbMoO3(IO3)", "space_group": "Pna2_1", "property": "point defect", "of": {"defect": "interstitial Mo"}, "method": {"name": "r²SCAN supercell at one k-point, searched from several starting structures in PBEsol, corrected for its size, and set against HSE06's band edges", "program": "VASP 6.6.1, with our DFT code for the band edges and the permittivity, and pydefect 0.10.1 for the correction"}, "notes": ["Charges from +6 to −2 were calculated, in a supercell of 72 atoms whose images lie 10.7 Å apart. There, at one mean-value k-point, away from Γ, VASP relaxed 27 defect structures with PBEsol, and then, with r²SCAN, the best at each charge that the defect held. A relaxation stops, often at its first step in the second functional, once it is predicted to gain under 4 meV more in the first or 8 meV in the second, and that gain is counted. One that runs out of steps may have up to 50 meV left. The size correction (after Kumagai and Oba) uses a static permittivity of 9 to 22 by axis.", "Each charge's spin was chosen at a k-point that splits degenerate levels, and in PBEsol unless another came close there, so a higher one may be the true one. Only its likeliest places were calculated, so a lower one may have been missed. Only the nearest neighbours are listed, so longer bonds may be left out.", "The remaining notes are on the crystal's structure and ground state.", "The gap in r²SCAN is typically 20 to 30% too narrow, by our tests."], "caution": "Some of these results are doubtful; see the notes after them.", "values": {"stable_charges": null, "transition_levels": null, "formation_energy_with_fermi_level_at_valence_band_top_eV": null, "formation_energy_with_fermi_level_in_mid_gap_eV": null}, "structure": {"cell": {"a": 7.744, "b": 10.315, "c": 7.38}, "sites": [["Rb", "4a", 0.0198, 0.1193, 0], ["Mo", "4a", 0.0073, 0.4697, 0.2326], ["I", "4a", 0.2219, 0.7407, 0.0678], ["O", "4a", 0.0611, 0.5183, 0.9744], ["O", "4a", 0.0717, 0.1556, 0.5623], ["O", "4a", 0.1319, 0.6516, 0.6687], ["O", "4a", 0.1359, 0.6596, 0.2705], ["O", "4a", 0.2016, 0.3916, 0.2653], ["O", "4a", 0.2193, 0.39, 0.684]], "relaxed_in": "r²SCAN", "starting_structure": "a measured one from the Crystallography Open Database"}, "ground_state": {"method": "r²SCAN", "program": "our DFT code", "energy_above_hull_meV_per_atom": 0, "magnetic_order": "none"}, "notes_on_the_results": {"notes": ["The band edges are HSE06's, by our DFT code, 3.8 eV apart. Aligned by the mean electrostatic potential, HSE06's valence-band top lies 0.61 eV below r²SCAN's, and its conduction-band bottom 0.32 eV above r²SCAN's, whose gap is 2.83 eV with the supercell's settings. These values leave out spin–orbit coupling, which hardly changes the ground state's gap. Unless it is said below, a deep level stays put while those edges move, so its depth changes by that edge's shift.", "The defect's levels aren't settled, since at a charge of 0 a run didn't finish or didn't settle, and at a charge of +6, +4, +2 and −2 the whole cell rearranged. Started from the same rearrangement, the perfect supercell gains nothing that matters in PBEsol, so the rearrangement is the defect's own, and reaches too far for this cell.", "The study goes on without counting those runs of the defect, so none of the numbers below is settled. That leaves no calculated state at a charge of +6 and −2, though one there may be stable. It may lie far lower, so any formation energy below may be far too high, and any charge beyond those that were calculated is a guess. As the Fermi level rises through the gap, the defect's charge goes from +5 to +4, then +3, then +2, then +1, then 0, then −1. (+5/+4) lies 0.81 eV above the valence-band top and 2.95 eV below the conduction-band bottom. (+4/+3) lies 1.65 eV above the valence-band top and 2.10 eV below the conduction-band bottom. (+3/+2) lies 2.59 eV above the valence-band top and 1.16 eV below the conduction-band bottom. (+2/+1) lies 2.65 eV above the valence-band top and 1.11 eV below the conduction-band bottom. (+1/0) lies 2.82 eV above the valence-band top and 0.94 eV below the conduction-band bottom. (0/−1) lies 3.16 eV above the valence-band top and 0.59 eV below the conduction-band bottom.", "At a charge of +4, with two unpaired electrons and 86% of the atoms' spin on one Mo, it has 5 O at 1.82 to 2.18 Å, and 2 Rb atoms have moved 0.8 to 0.9 Å away from it. At a charge of +3, with three unpaired electrons and 89% of the atoms' spin on one Mo, it has 5 O at 2.04 to 2.20 Å, and 2 Rb atoms have moved 0.8 to 0.9 Å away from it. At a charge of +5, with one unpaired electron and 81% of the atoms' spin on one Mo, it has 5 O at 1.84 to 2.14 Å, and 2 Rb atoms have moved 0.8 to 0.9 Å away from it. At a charge of +2, with two unpaired electrons and 82% of the atoms' spin on one Mo, it has 3 O at 1.76 to 2.00 Å, and 2 O atoms have moved 0.9 to 1.2 Å off their sites. At a charge of +1, with three unpaired electrons and 55% of the atoms' spin on one Mo, it has 3 O at 1.76 to 1.99 Å, and 2 O atoms have moved 0.8 to 1.1 Å off their sites.", "Formation energy, not settled: 7.98 eV with the Fermi level in mid-gap (−0.12 eV at the valence-band top and 9.81 eV at the conduction-band bottom), with a chemical potential, counted from the element at 0 K, of −8.38 eV for Mo, in equilibrium with I₂ gas at 1000 K and 1 bar, solid Rb₂Mo₃O₁₀ from the Materials Project and solid RbIO₃ from the Materials Project. By these energies the crystal can't form from I₂ and O₂ at 1000 K and 1 bar (−1.06 eV for I and −1.10 eV for O), so the growth that needs the least of those gases is taken, whether or not it is the best. Where the energy is below zero, the defect would form until it had moved the Fermi level.", "At a charge of +4 the defect can capture an electron from the conduction-band bottom, which frees 2.10 eV. Its luminescence isn't settled, since its levels aren't, so these numbers are only for information. The atoms then move, by 3.4 amu^½ Å in mass-weighted distance, and give 0.99 eV to phonons, so the emission peaks at 1.11 eV. Of that relaxation, 0.19 eV is the correction for the cell's size, mostly for the ions' polarisation beyond it. The motion and its forces are only those within the cell. By the forces that set off that motion, the phonons' mean energy is 42 meV, and so the Huang–Rhys factor is 24. That makes the band 0.48 eV wide at half its height in the cold, and 0.59 eV at 300 K. The two states' parabolas cross 0.31 eV up, which is the classical barrier to capture without light. Any error in HSE06's gap passes into these energies.", "At a charge of +6, +4, +2, 0 and −2 at least one starting structure didn't settle, or rearranged the whole cell, and is left out. Where Mo has a partly filled d or f shell, its levels are less sure, since r²SCAN misplaces such a shell. The spin isn't settled, since with one unpaired electron the charge of +1 lies only about 0.04 eV higher than with three. At a charge of +5 the correction for the cell's size is 3.2 eV. It takes the charge as a point, and hasn't been tested here at so high a charge, so what rests on that state is less sure than usual.", "These further numbers aren't settled. States at a charge of +6, +4, +2 and −2 aren't counted, since the whole cell rearranged. If they are counted, then by r²SCAN's own states, at +6, +5, +4, +3, +2, +1, 0, −1 and −2, (+6/+2) lies 1.60 eV below the conduction-band bottom, (+2/−2) lies 1.03 eV below the conduction-band bottom and the uncounted state at a charge of +4 misses being stable by 0.02 eV. The formation energy in mid-gap is then 5.24 eV, under the conditions of growth that favour the defect most."], "on_the_method": {"known_error": "This sort of defect wasn't checked systematically, but donors' levels deeper than 0.1 eV were 0.4 eV from measured ones on average, and anion vacancies' 0.6 eV; formation energies were 0.5 eV off for Schottky and Frenkel pairs, nearly all in halides, and a like calculation of neutral oxygen vacancies was 0.8 eV off."}}, "run_times": {"this_property": ["Our DFT code, r²SCAN single point (36 atoms, 3×3×3 k-mesh): 49 s on 4 vCPUs (Intel Xeon).", "Our DFT code, HSE06 single point with band energies (36 atoms, 3×3×3 k-mesh, bands at 2 k-points): 3.5 min on 32 vCPUs (Intel Xeon).", "Our DFT code, r²SCAN single point with band energies (36 atoms, 32 k-points, bands at 4 k-points): 21 s on 16 vCPUs (Intel Xeon).", "Our DFT code, r²SCAN DFPT Γ-point phonons, permittivity and Born charges with their ground state (36 atoms, 36 k-points, further k-points of its own for the field's response): 7.3 min on 16 vCPUs (Intel Xeon).", "pydefect, finite-size charge corrections, 40 runs: 2 to 3 s each on 4 vCPUs, summing to 82 s.", "Its runs, timed or not, include those on the perfect crystal, and any on an element, but not those behind its hull of competing phases."]}}